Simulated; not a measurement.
{"formula": "TiTa2AlC2", "space_group": "P6_3/mmc", "property": "surface energy and work function", "of": {"face": "(1 0 -1 0)", "termination": "0.5 Al (out of TiAl), with Ta (out of TaC) at 0.89 Å, C (out of TaC) at 1.78 Å, TiAl0.5 (out of TiAl) at 2.67 Å and TaC at 3.56 Å beneath it as cut"}, "method": {"name": "r²SCAN on a slab", "program": "dft", "known_error": "In our r²SCAN tests, work functions were 0.2 eV too low on average and up to 0.7 (37 faces of 16 crystals), and five elements' mean surface energies within 21% of measurement; compounds' are untested."}, "notes": ["The surface stress is rough: in our test on one face of a metal, it went from 0.8 to 1.9 N/m with the mesh and the thickness.", "The cut isn't flat, but goes round some atoms.", "The cut breaks 13.8 Ta–Ta (3.08 Å), 13.8 Ti–Ta (3.05 Å), 6.9 Al–Al (3.08 Å), 6.9 Ta–Al (2.85 Å), 6.9 Ta–C (2.15 Å), 6.9 Ti–C (2.19 Å) and 6.9 Ti–Ti (3.08 Å) bonds per nm², for the two new faces together.", "The slab is bare and stoichiometric. A learned potential (PET-OMat) chose its cut and starting positions, from which r²SCAN relaxed it. A reconstruction may have been missed, and no other thickness was tried.", "The values leave out spin–orbit coupling."], "structure": {"cell": {"a": 3.082, "c": 18.835}, "sites": [["Ti", "2a", 0, 0, 0], ["Ta", "4f", "1/3", "2/3", 0.1317], ["Al", "2b", 0, 0, 0.25], ["C", "4f", "1/3", "2/3", 0.5677]], "relaxed_in": "r²SCAN", "starting_structure": "a calculated one from the Open Quantum Materials Database", "slab": {"atoms": 48, "thickness_A": 10.7, "surface_cell": {"a": 3.08, "b": 18.84, "gamma": 90.0}}}, "values": {"surface_energy_J_per_m2": 2.25, "work_function_eV": 4.12, "tensile_surface_stress_averaged_over_directions_N_per_m": 1.8, "outer_atoms_move_out_from_slab_middle_A": {"Al": -0.31}}, "ground_state": {"method": "r²SCAN", "program": "dft", "energy_above_hull_meV_per_atom": 0, "magnetic_order": "none"}, "run_times": {"this_property": ["The learned potential PET-OMat, first guess at the structure, which DFT may not use (12 atoms): 10 s on 4 vCPUs (AMD EPYC).", "The learned potential PET-OMat, screening and relaxations of candidate slabs, 4 runs: from 19 s (at most 112 atoms, 1 face) to 4.4 min (at most 112 atoms, 13 faces) on 16 vCPUs, summing to 6.8 min.", "r²SCAN relaxation in a fixed cell, 2 runs (cell with vacuum): 17 s (12 atoms, 144 k-points, 5 steps) and 2.0 min (48 atoms, 24 k-points, 6 steps) on 4 vCPUs.", "r²SCAN relaxation in a fixed cell (48 atoms, 24 k-points, cell with vacuum, 5 steps): 57 s on 16 vCPUs (AMD EPYC).", "r²SCAN single point, 5 runs: from 25 s (12 atoms, 1,296 k-points) to 4.5 min (48 atoms, 54 k-points, cell with vacuum) on 4 vCPUs, summing to 9.1 min.", "r²SCAN single point (48 atoms, 54 k-points, cell with vacuum): 55 s on 16 vCPUs (AMD EPYC).", "Together these used 3.1 vCPU-hours.", "These runs were for 3 cuts of its faces together."]}}